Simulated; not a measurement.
{"formula": "Mg(IO3)2", "space_group": "P2_1", "property": "spin–orbit splittings at the band edges", "method": {"name": "r²SCAN with spin–orbit coupling", "program": "dft", "known_error": "In our tests on 11 semiconductors with no atom heavier than tellurium, r²SCAN's split-off energies were typically 5% under the measured ones (in Carrier and Wei, arXiv:cond-mat/0403409), while its gaps are usually too narrow, and its spin splittings have had only one test against measurement (Sakano et al., arXiv:1205.3005)."}, "notes": ["The bands, and so the gap, were made self-consistent with spin–orbit coupling, with no atom moved.", "The ground state's gap with the coupling is from another run, whose band edges were sought in another way.", "Coordinates of k are in the reciprocal axes of the conventional cell.", "The remaining notes are on the crystal's structure and ground state.", "The gap in r²SCAN is typically 20 to 30% too narrow, by our tests."], "caution": "The crystal's structure or ground state is in some doubt; see the notes after the results.", "values": {"r²SCAN_gap_without_the_coupling_eV": 4.04, "r²SCAN_gap_with_the_coupling_eV": 3.97, "valence_top_at": "near k = (0.25, 0, 0.42)", "conduction_bottom_at": "near k = (0, 0.42, 0)", "valence_spin_splitting_meV": 12, "conduction_spin_splitting_meV": 200, "conduction_spin_splitting_coefficient_α_eV_Å": 1.0}, "structure": {"cell": {"a": 5.506, "b": 5.161, "c": 9.457, "beta": 90.33}, "sites": [["Mg", "2a", 0.2325, 0, 0.2455], ["I", "2a", 0.2622, 0.5734, 0.5669], ["I", "2a", 0.2697, 0.0924, 0.8994], ["O", "2a", 0.0127, 0.2331, 0.3731], ["O", "2a", 0.089, 0.2875, 0.7786], ["O", "2a", 0.1567, 0.2143, 0.0662], ["O", "2a", 0.3322, 0.7843, 0.4195], ["O", "2a", 0.4494, 0.7764, 0.1073], ["O", "2a", 0.4712, 0.7216, 0.6925]], "relaxed_in": "r²SCAN", "starting_structure": "a calculated one from the Materials Project"}, "ground_state": {"method": "r²SCAN", "program": "dft", "energy_above_hull_meV_per_atom": 0, "magnetic_order": "none"}, "notes_on_the_results": {"notes": ["Without the coupling, neither edge is a threefold level that lies clear of the other bands, so no split-off energy is given.", "Spins at the valence edge: the band's two branches lie 12 meV apart, with their spins roughly along [3 0 −1]. The edge is a valley away from the k-points at which time reversal makes them meet, so it has no linear coefficient. Of such points the band comes nearest to the edge at the zone-boundary point k = (0, 0, 0.5), 13 meV lower, near which its branches part by 2αk, with α of 0.06 eV Å roughly along [1 0 2], under 0.05 roughly along [3 0 −1], and next to nothing at right angles to both.", "Spins at the conduction edge: the band's two branches lie 197 meV apart. The edge lies 0.101 Å⁻¹ from the zone-boundary point k = (0, 0.5, 0), where time reversal makes them meet, and 56 meV lower than the band there. Near that point they part by 2αk, with a linear coefficient α of 1.01 eV Å along [0 1 0] and next to nothing across it. The spins keep mostly to one axis, along [0 1 0]. Their component along it makes up 100% of their squared length, with each direction of k weighted by its splitting squared. Rashba's pattern makes up 0% of the spins' squared length, with the same weights.", "The remaining notes are on the crystal's structure and ground state.", "Only estimates put some other structures of this formula higher, so one may still be lower. They rest on stored DFT results in the DFT code's r²SCAN+rVV10, shifted by a fit to the scale of the DFT code's r²SCAN. Only the shift depends on structures that a learned potential relaxed."]}, "run_times": {"this_property": ["r²SCAN+SOC single point with band energies (18 atoms, 36 k-points, with a search for the band edges over many further k-points): 66 s on 16 vCPUs (AMD EPYC)."]}}